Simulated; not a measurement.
{"formula": "K4BeP2", "space_group": "R-3m", "property": "quasiparticle band gap", "method": {"name": "G₀W₀ from r²SCAN, without phonons or spin–orbit coupling", "program": "dft", "known_error": "In our tests on 44 semiconductors without heavy atoms, none an oxide, G₀W₀ from r²SCAN missed the measured band gap by 0.15 eV on average, and was more often too wide."}, "notes": ["The DFT code gives the quasiparticle levels, and our own scripts extrapolate them in plane waves and k-points and interpolate them onto a denser mesh of k-points.", "Coordinates of k are in the reciprocal axes of the conventional cell."], "caution": "Some of these results are doubtful; see the notes after them.", "values": {"band_gap_eV": 2.49, "gap_type": "indirect, but nearly direct", "valence_top_at": "zone-boundary point k = (0, 0.5, 1)", "conduction_bottom_at": "Γ", "least_direct_gap_eV": 2.52, "least_direct_gap_at": "Γ", "numerical_error_eV": 0.06, "quasiparticle_weight_at_valence_top": 0.74, "quasiparticle_weight_at_conduction_bottom": 0.8, "gap_between_the_same_states_in_r²SCAN_eV": 1.62, "gap_between_the_same_states_with_bare_exchange_eV": 6.7}, "structure": {"cell": {"a": 5.529, "c": 25.056}, "sites": [["K", "6c", 0, 0, 0.2085], ["K", "6c", 0, 0, 0.3761], ["Be", "3a", 0, 0, 0], ["P", "6c", 0, 0, 0.0791]], "relaxed_in": "r²SCAN+rVV10", "starting_structure": "a measured one from the Crystallography Open Database"}, "ground_state": {"method": "r²SCAN+rVV10", "program": "dft", "energy_above_hull_meV_per_atom": 0, "band_gap_eV": 1.53, "magnetic_order": "none"}, "notes_on_the_results": {"notes": ["G₀W₀ starts from r²SCAN without rVV10, whose gap on this structure is 1.61 eV.", "Other k-points, in another valley or along a flat band, lie so near an edge in energy that whether the gap is direct is too close to tell. Taken at face value, the valence band is 0.01 eV lower at the zone-boundary point k = (0.5, 0, 0.5) than at the zone-boundary point k = (0, 0.5, 1).", "In r²SCAN+rVV10 the valence-band top is at the zone-boundary point k = (0.5, 0, 0.5), where G₀W₀'s band is too near its own top to tell which is higher.", "On 32 k-points, with the screening and the empty bands cut off at 100 eV, G₀W₀'s gap is an unconverged 2.41 eV. Extrapolating the mesh, from 16 and 32 points, changes that by +0.01 eV. Extrapolating the basis, by runs with harder PAW files and cutoffs of up to 260 eV on a coarser mesh, and by a remainder that is fitted to higher cutoffs in small cells, changes it by +0.08 eV. The numerical error is about ±0.06 eV, mostly from the basis."]}, "run_times": {"this_property": ["G₀W₀@r²SCAN quasiparticle energies with their ground state, 5 runs (7 atoms): from 8 s (4 k-points, 526 bands, 100 eV screening cutoff) to 23 s (4 k-points, 1,089 bands, 165 eV screening cutoff) on 4 vCPUs (Intel Xeon), summing to 81 s.", "G₀W₀@r²SCAN quasiparticle energies with their ground state (7 atoms, 4 k-points, 2,130 bands, 260 eV screening cutoff): 11 s on 16 vCPUs (AMD EPYC).", "Together these used 8.3 vCPU-minutes."]}}